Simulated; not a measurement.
{"formula": "Ac2AuP2O", "space_group": "C2/m", "property": "relaxed structure and formation energy", "method": {"name": "r²SCAN", "program": "dft", "known_error": "On compounds other than oxides and halides in our tests, it missed measured formation enthalpies by 0.06 eV per atom and volumes by 1.6% on average."}, "notes": ["A learned potential took the relaxation's first steps, and DFT finished it. No distortion of lower symmetry was looked for, except any that an order of spins or orbitals brings, so the crystal may be unstable against one.", "The values with spin–orbit coupling rest on a further run, with no atom moved. All the others leave it out.", "The hull is built from a list of measured and predicted phases of these elements, in the same method. Most of those were relaxed by a learned potential and then loosely by DFT, which in a few left the potential's cell as it was.", "In our tests the cohesive energies of 22 transition metals missed by 0.4 eV per atom on average, and a compound carries its elements' errors in proportion.", "A label such as Ac1 counts that element's sites, in the structure's order.", "The formation energy is relative to fcc Ac, fcc Au, black P (measured enthalpies usually start from red P or else from white P, which lies higher) and O₂ molecules.", "Our list of phases has no other structure of this formula, so none was compared.", "Actinium has no stable isotope, so this crystal is radioactive.", "Its two gaps alone don't show whether spin–orbit coupling has inverted the bands."], "caution": "Some of these results are doubtful; see the notes after them.", "values": {"formation_energy_eV_per_atom": -1.927, "energy_above_hull_meV_per_atom": 0, "cohesive_energy_eV_per_atom": 5.27, "band_gap_eV": 0.11, "gap_is_direct": false, "least_direct_gap_eV": 0.24, "density_g_per_cm3": 8.74, "volume_Å3_per_atom": 23.08, "magnetic_order": "none", "formation_energy_with_spin_orbit_eV_per_atom": -1.928, "band_gap_with_spin_orbit_eV": 0.15, "least_direct_gap_with_spin_orbit_eV": 0.29, "dimensions_of_bonding": 3, "is_polar": false, "nearest_neighbours_Å": {"P–P": 2.24, "Au–P": 2.44, "Ac–O": 2.5}, "neighbours": {"Ac1": "3 O (2 at 2.50 and 1 at 2.52 Å), 4 P (1 at 3.16, 1 at 3.37 and 2 at 3.39 Å) and 2 Au at 3.46 Å [1 more P at 4.11 Å]", "Ac2": "1 O at 2.51 Å, 7 P at 3.14 to 3.44 Å and 3 Au (1 at 3.27 and 2 at 3.42 Å)", "Au": "3 P (2 at 2.44 and 1 at 2.57 Å) and 5 Ac (1 at 3.27, 2 at 3.42 and 2 at 3.46 Å) [AuP₃ trigonal plane]", "P1": "2 Au at 2.44 Å (127° apart) and 5 Ac at 3.16 to 3.37 Å", "P2": "1 P at 2.24 Å, 1 Au at 2.57 Å (P–P–Au 114°) and 6 Ac (2 at 3.14, 2 at 3.39 and 2 at 3.44 Å)", "O": "4 Ac (2 at 2.50, 1 at 2.51 and 1 at 2.52 Å)"}, "shortest_distances_of_other_pairs_Å": {"Ac–Ac": 3.93}, "lowest_mixture_of_other_formulas": [{"formula": "AcP", "space_group": "Fm-3m", "share_of_atoms": 0.441, "formation_energy_eV_per_atom": -1.75, "structure_is_by_analogy": true}, {"formula": "AcPO4", "space_group": "P2_1/c", "share_of_atoms": 0.25, "formation_energy_eV_per_atom": -3.333, "structure_is_by_analogy": true}, {"formula": "AcAu6", "space_group": "C2/c", "share_of_atoms": 0.167, "formation_energy_eV_per_atom": -0.486, "structure_is_by_analogy": true}, {"formula": "Ac2AuP3", "space_group": "Pnma", "share_of_atoms": 0.143, "formation_energy_eV_per_atom": -1.259, "structure_is_by_analogy": true}], "energy_above_that_mixture_meV_per_atom": -62}, "structure": {"cell": {"a": 15.914, "b": 4.369, "c": 10.399, "beta": 129.97}, "sites": [["Ac", "4i", 0.1296, 0, 0.4501], ["Ac", "4i", 0.1732, 0, 0.1121], ["Au", "4i", 0.4118, 0, 0.2035], ["P", "4i", 0.1434, 0, 0.7674], ["P", "4i", 0.4577, 0, 0.8627], ["O", "4i", 0.2752, 0, 0.4218]], "relaxed_in": "r²SCAN", "before_relaxation": {"source": "a guess, made by putting other elements into another crystal's structure, and relaxing or resizing it with learned potentials", "space_group": "C2/m", "cell": {"a": 15.874, "b": 4.354, "c": 10.381, "beta": 130.04}, "sites": [["Ac", "4i", 0.1312, 0, 0.4533], ["Ac", "4i", 0.1708, 0, 0.1049], ["Au", "4i", 0.4148, 0, 0.2094], ["P", "4i", 0.145, 0, 0.7674], ["P", "4i", 0.4584, 0, 0.8629], ["O", "4i", 0.2717, 0, 0.4162]]}}, "notes_on_the_results": {"notes": ["With a gap as narrow as this crystal's, r²SCAN can put the wrong valley lowest, as it does in Ge.", "Through its 4 P and 3 O, Ac1 shares faces with 2 Ac, edges with 7 Ac and 2 Au, and corners with 7 Ac and 2 Au. Through its 7 P and 1 O, Ac2 shares faces with 5 Ac, edges with 6 Ac and 3 Au, and corners with 7 Ac and 4 Au. Through its 3 P, Au shares edges with 5 Ac, and corners with 6 Ac and 2 Au (Au–P–Au 127°).", "The relaxed crystal is itself among the listed phases, one built by analogy with a form of La₂AuP₂O.", "No moments survive from a start with parallel spins.", "The band gap is indirect, from Γ to a point near k = (0.23, 0.02, −0.4). At their nearest, the two edges' k-points lie 0.26 Å⁻¹ apart. The least direct gap lies at a point near k = (0.19, 0, −0.29). Here k is in the reciprocal axes of the conventional cell.", "In r²SCAN, a gap as narrow as this crystal's is often half the real one, or less."]}, "run_times": {"relaxation_and_ground_state": ["The learned potential PET-MAD, first guess at the structure, which DFT may not use (12 atoms): 13 s on 4 vCPUs (Intel Xeon).", "r²SCAN single point, 5 runs (12 atoms): from 12 s (48 k-points, light settings) to 41 s (40 k-points, spin-polarised) on 4 vCPUs, summing to 2.3 min.", "r²SCAN single point (12 atoms, 192 k-points): 20 s on 16 vCPUs (Intel Xeon).", "r²SCAN relaxation (12 atoms, 81 k-points, 9 steps): 1.9 min on 16 vCPUs (Intel Xeon).", "r²SCAN single point with band energies, 2 runs (12 atoms, 81 k-points): 18 s (bands at 148 k-points) and 22 s (bands at 50 k-points) on 16 vCPUs.", "r²SCAN single point with band energies (12 atoms, 81 k-points, bands at 35 k-points): 50 s on 4 vCPUs (Intel Xeon).", "r²SCAN+SOC single point with band energies, 2 runs (12 atoms, 48 k-points): 58 s (bands at 14 k-points) and 6.1 min (with a search for the band edges over many further k-points) on 16 vCPUs (AMD EPYC).", "Together these used 2.9 vCPU-hours."]}}